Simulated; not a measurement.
{"formula": "C6H5O3PSn", "space_group": "Cc", "property": "band gap under pressure", "method": {"name": "r²SCAN+rVV10, from cells of slightly less and more volume with the shape and atoms relaxed, at 0 K", "program": "dft", "known_error": "In our tests of r²SCAN on nine mostly stiff crystals without moments, the gap's dE/d ln V was on average 1.0 eV from the measured one and its dE/dP 7 meV per GPa, though a soft crystal's error per GPa can be many times that."}, "notes": ["Its molecules, chains or layers are only weakly bound to one another, so the modulus, and any slope per GPa, is rough.", "The slopes leave out spin–orbit coupling, which can change them.", "The remaining notes are on the crystal's structure and ground state.", "The gap in r²SCAN+rVV10 is typically 20 to 30% too narrow, by our tests."], "caution": "The crystal's structure or ground state is in some doubt; see the notes after the results.", "values": {"gap_slope_with_pressure_meV_per_GPa": -118, "gap_slope_with_log_volume_eV": 1.21, "least_direct_gap_slope_with_log_volume_eV": 1.04, "hydrostatic_bulk_modulus_GPa": 10.3}, "structure": {"cell": {"a": 4.873, "b": 23.131, "c": 6.821, "beta": 107.19}, "sites": [["Sn", "4a", 0, 0.0594, 0], ["H", "4a", -0.1525, 0.2487, 0.6152], ["H", "4a", 0.1969, 0.4138, 0.8509], ["H", "4a", 0.163, 0.3329, 0.6089], ["H", "4a", 0.1314, 0.1757, 0.6238], ["H", "4a", 0.0923, 0.2568, 0.3762], ["C", "4a", -0.1275, 0.2833, 0.7262], ["C", "4a", 0.065, 0.3763, 0.8572], ["C", "4a", 0.0456, 0.3307, 0.721], ["C", "4a", 0.2475, 0.1745, 0.5107], ["C", "4a", 0.2268, 0.2196, 0.3731], ["C", "4a", 0.4119, 0.1257, 0.5011], ["P", "4a", 0.3857, 0.0628, 0.6486], ["O", "4a", 0.1711, 0.0235, 0.497], ["O", "4a", 0.1808, 0.4669, 0.2241], ["O", "4a", 0.2795, 0.084, 0.8256]], "relaxed_in": "r²SCAN+rVV10", "starting_structure": "a measured one from the Crystallography Open Database"}, "ground_state": {"method": "r²SCAN+rVV10", "program": "dft", "energy_above_hull_meV_per_atom": 118, "band_gap_eV": 3.82, "band_gap_with_spin_orbit_eV": 3.81, "magnetic_order": "none"}, "notes_on_the_results": {"notes": ["With 2% less and more volume (steps of 0.02 in ln V), and the shape and atoms relaxed, the pressure changes by +0.24 and −0.17 GPa, which is a bulk modulus of 10.3 GPa. Each 1% of volume changes a by −0.07%, b by 0.89% and c by 0.18%, and the angles too.", "The r²SCAN+rVV10 gap changes by −22 meV when squeezed and by +26 meV when stretched, so dE/d ln V is 1.21 eV and dE/dP is −117.7 meV per GPa.", "The least direct gap changes by −19 meV when squeezed and by +23 meV when stretched, so its dE/d ln V is 1.04 eV and its dE/dP is −101.5 meV per GPa.", "The remaining notes are on the crystal's structure and ground state.", "The crystal's relaxation moved far from the starting structure.", "Its volume ends 7% smaller and its cell's b ends 6% shorter than in the measured structure from which it began. The calculation leaves out thermal and zero-point expansion."]}, "run_times": {"this_property": ["r²SCAN+rVV10 relaxation in a fixed cell, 9 runs (32 atoms, 120 k-points): from 33 s (1 step) to 1.7 min (7 steps) on 16 vCPUs (AMD EPYC), summing to 10 min.", "r²SCAN+rVV10 single point with band energies, 3 runs (32 atoms, 30 k-points): from 15 s (bands at 26 k-points) to 19 s (bands at 44 k-points) on 16 vCPUs (AMD EPYC), summing to 50 s.", "Together these used 2.9 vCPU-hours."]}}